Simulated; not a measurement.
{"series": "Ni(CH3N(CH3)CHCH(CH3)O)* → Ni* + CH3N(CH3)CHCH(CH3)O*, on the clean faces of conductors", "what_changes": "the face", "about": "These values are gathered from the members' own records, and the series may have further members that aren't given here. A pair of members is compared in the methods that have both. The methods disagree on it if two put it in opposite orders, each by more than any stated margin, and it's otherwise too close to tell if one is within that margin. Signs are counted likewise. A percentage is null where the mean size is within the margin. Agreement between methods doesn't show that they're right.", "quantities": [{"quantity": "the reaction's energy, in eV", "methods_and_checks": ["Plane-wave PAW DFT. rev-vdW-DF2 made the structures and vibrations, from starts that learned potentials proposed, and r²SCAN+rVV10, optB88-vdW and RPBE are single points on those structures. optB88-vdW is close kin to rev-vdW-DF2, so their agreement shows little, and RPBE has no dispersion, so it binds large fragments too weakly. A star marks what is adsorbed. Each fragment is alone in its cell on a clean face, where a film that grows is crowded and rough. Energies are electronic, with no zero-point energy unless they say so. Against 9 binding energies of H, O and small molecules on Ru, Rh and Ir, derived from measurements, the mean absolute error was 0.33 eV (29% of the mean size) in rev-vdW-DF2, 0.49 (43%) in r²SCAN+rVV10, 0.33 (29%) in optB88-vdW and 0.29 (25%) in RPBE. In rev-vdW-DF2, all of them were too strong. RPBE's error is mostly that of NH₃ and two alkanes, which it binds too weakly or not at all. In rev-vdW-DF2, 7 differences between them of over 0.2 eV (0.61 on average) were 25% off, and 100% had the right sign. So rev-vdW-DF2 missed our pass mark (0.2 eV and 25%, with differences under 50% off and 85% right in sign). Trends between faces are barely tested. No measured case had a halogen, a precursor or a large ligand, or was on Mo or a compound. In all 26 whole reactions that were checked against tabulated enthalpies (of metal halides, carbonyls and RuO₄), all four methods put the way from the gaseous precursor to the film too far uphill, by a mean 1.6 to 1.9 eV a molecule (47% to 57% of the mean size). Their spread doesn't show this error, and how it's shared among the steps is unknown."], "members": [{"member": "NiSi(111)", "rev-vdW-DF2": -0.18, "r²SCAN+rVV10": -0.19, "optB88-vdW": -0.19, "RPBE": 0.1}, {"member": "NiSi₂(111)", "rev-vdW-DF2": 0.3, "r²SCAN+rVV10": 0.34, "optB88-vdW": 0.29, "RPBE": 0.14}], "agreement": {"margin": 0.05, "all methods but RPBE": {"on_each_member's_sign": {"agree": 2, "disagree": 0}, "on_each_pair's_order": {"agree": 1, "disagree": 0}}, "all methods": {"on_each_member's_sign": {"agree": 1, "disagree": 1}, "on_each_pair's_order": {"agree": 0, "disagree": 0, "too_close_to_tell": 1}}, "r²SCAN+rVV10 against rev-vdW-DF2": {"on_each_member's_sign": {"agree": 2, "disagree": 0}, "on_each_pair's_order": {"agree": 1, "disagree": 0}, "mean_difference": 0.015, "mean_absolute_difference_as_percent_of_the_mean_size": 10.4, "mean_absolute_difference_in_changes_between_members_as_percent_of_their_mean_size": 10.4}, "optB88-vdW against rev-vdW-DF2": {"on_each_member's_sign": {"agree": 2, "disagree": 0}, "on_each_pair's_order": {"agree": 1, "disagree": 0}, "mean_difference": -0.01, "mean_absolute_difference_as_percent_of_the_mean_size": 4.2, "mean_absolute_difference_in_changes_between_members_as_percent_of_their_mean_size": 0.0}, "RPBE against rev-vdW-DF2": {"on_each_member's_sign": {"agree": 1, "disagree": 1}, "on_each_pair's_order": {"agree": 0, "disagree": 0, "too_close_to_tell": 1}, "mean_difference": 0.06, "mean_absolute_difference_as_percent_of_the_mean_size": 91.7, "mean_absolute_difference_in_changes_between_members_as_percent_of_their_mean_size": 91.7}}}, {"quantity": "the barrier, as the rise from the reactants to the highest of them, the top and the products, in eV", "methods_and_checks": ["Plane-wave PAW DFT. rev-vdW-DF2 made the structures and vibrations, from starts that learned potentials proposed, and r²SCAN+rVV10, optB88-vdW and RPBE are single points on those structures. optB88-vdW is close kin to rev-vdW-DF2, so their agreement shows little, and RPBE has no dispersion, so it binds large fragments too weakly. A star marks what is adsorbed. Each fragment is alone in its cell on a clean face, where a film that grows is crowded and rough. Energies are electronic, with no zero-point energy unless they say so. Against 15 barriers of small molecules on Ru, Rh, Ir and NiAl, derived from measurements (three are those of functionals that match molecular beams, one of them RPBE), the mean absolute error was 0.41 eV (46% of the mean size) in rev-vdW-DF2, 0.50 (55%) in r²SCAN+rVV10, 0.35 (39%) in optB88-vdW and 0.16 (18%) in RPBE. On average rev-vdW-DF2 put the 7 from the gas 0.56 eV (77%) too low, the 5 splittings on the surface 0.29 eV (31%) too low and the 3 recombinations 0.28 eV (22%) too high. In rev-vdW-DF2, 29 differences between them of over 0.2 eV (0.87 on average) were 58% off, and 86% had the right sign. So rev-vdW-DF2 missed our pass mark (0.2 eV and 25%, with differences under 50% off and 85% right in sign). RPBE met it. Trends between faces are barely tested. No measured case had a halogen, a precursor or a large ligand, or was on Mo or a silicide. In all 26 whole reactions that were checked against tabulated enthalpies (of metal halides, carbonyls and RuO₄), all four methods put the way from the gaseous precursor to the film too far uphill, by a mean 1.6 to 1.9 eV a molecule (47% to 57% of the mean size). Their spread doesn't show this error, and how it's shared among the steps is unknown."], "members": [{"member": "NiSi(111)", "rev-vdW-DF2": 0.75, "r²SCAN+rVV10": 0.84, "optB88-vdW": 0.75, "RPBE": 0.75}, {"member": "NiSi₂(111)", "rev-vdW-DF2": 0.65, "r²SCAN+rVV10": 0.76, "optB88-vdW": 0.61, "RPBE": 0.45}], "agreement": {"margin": 0.05, "all methods but RPBE": {"on_each_member's_sign": {"agree": 2, "disagree": 0}, "on_each_pair's_order": {"agree": 1, "disagree": 0}}, "all methods": {"on_each_member's_sign": {"agree": 2, "disagree": 0}, "on_each_pair's_order": {"agree": 1, "disagree": 0}}, "r²SCAN+rVV10 against rev-vdW-DF2": {"on_each_member's_sign": {"agree": 2, "disagree": 0}, "on_each_pair's_order": {"agree": 1, "disagree": 0}, "mean_difference": 0.1, "mean_absolute_difference_as_percent_of_the_mean_size": 14.3, "mean_absolute_difference_in_changes_between_members_as_percent_of_their_mean_size": 20.0}, "optB88-vdW against rev-vdW-DF2": {"on_each_member's_sign": {"agree": 2, "disagree": 0}, "on_each_pair's_order": {"agree": 1, "disagree": 0}, "mean_difference": -0.02, "mean_absolute_difference_as_percent_of_the_mean_size": 2.9, "mean_absolute_difference_in_changes_between_members_as_percent_of_their_mean_size": 40.0}, "RPBE against rev-vdW-DF2": {"on_each_member's_sign": {"agree": 2, "disagree": 0}, "on_each_pair's_order": {"agree": 1, "disagree": 0}, "mean_difference": -0.1, "mean_absolute_difference_as_percent_of_the_mean_size": 14.3, "mean_absolute_difference_in_changes_between_members_as_percent_of_their_mean_size": 200.0}}}]}